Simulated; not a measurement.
{"formula": "Rb2O2H2SeCl4", "space_group": "Cmc2_1", "property": "Seebeck coefficient against doping and temperature", "of": {"carriers": "electrons"}, "method": {"name": "Boltzmann equation at a constant relaxation time, on r²SCAN's bands with spin–orbit coupling", "program": "The DFT code and BoltzTraP2 26.3.1", "known_error": "In our only tests with gaps over 1 eV in r²SCAN, on three oxides and TiCoSb, whose gaps reach 2.2 eV, it fell short of all 14 measured coefficients, typically by a third. Our checks add no k-points between the lines that a note describes, so a value can occasionally be off by several times what they show, above all where many bands cross near an edge, as in a supercell."}, "notes": ["Each mass is that of one parabolic band with as many electrons and the same conductivity or Seebeck coefficient.", "While one sign of carrier conducts, the coefficient depends on how the relaxation time changes with energy, and not on its length. The second set of values has scattering in proportion to the density of states, which in doped crystals missed measurements by more, nearly always falling short, and sometimes had the wrong sign.", "The highest power factor is sought among the dopings of 10¹⁷ to 10²¹ per cm³ that give the coefficient the carriers' own sign, and leave the Fermi level within 0.5 eV of the gap.", "Doping only moves the Fermi level in the static crystal's bands, which is crude at 10²¹ per cm³. Phonon drag and polarons are left out, and whether the crystal can be so doped or so heated isn't calculated.", "The remaining notes are on the crystal's structure and ground state.", "The gap in r²SCAN is typically 20 to 30% too narrow, by our tests."], "caution": "Some of these results are doubtful; see the notes after them.", "structure": {"cell": {"a": 10.445, "b": 9.981, "c": 9.229}, "sites": [["Rb", "8b", 0.2141, 0.2411, 0], ["O", "4a", 0, 0.04, 0.9975], ["O", "4a", 0, 0.4546, 0.9498], ["H", "4a", 0, 0.0035, 0.4041], ["H", "4a", 0, 0.0331, 0.5663], ["Se", "4a", 0, 0.4876, 0.7785], ["Cl", "4a", 0, 0.2421, 0.7017], ["Cl", "4a", 0, 0.2654, 0.2897], ["Cl", "8b", 0.2376, 0.4955, 0.7492]], "relaxed_in": "r²SCAN", "starting_structure": "a measured one from the Crystallography Open Database"}, "values": {"net_doping_per_cm3": [1e+18, 1e+19, 1e+20, 1e+21], "seebeck_coefficient_microvolt_per_K": {"300 K": [-632, -434, -242, -83], "600 K": [-710, -512, -314, -122], "900 K": [-740, -541, -343, -142]}, "seebeck_coefficient_with_scattering_by_density_of_states_microvolt_per_K": {"300 K": [-576, -378, -188, -47], "600 K": [-661, -463, -267, -85], "900 K": [-703, -505, -307, -112]}, "seebeck_coefficient_by_axis_microvolt_per_K": {"a": {"300 K": [-632, -435, -242, -82], "600 K": [-708, -509, -312, -118], "900 K": [-736, -537, -339, -137]}, "b": {"300 K": [-633, -435, -243, -86], "600 K": [-714, -516, -318, -128], "900 K": [-744, -546, -348, -148]}, "c": {"300 K": [-598, -400, -203, -5], "600 K": [-651, -453, -254, -49], "900 K": [-685, -487, -288, -85]}}, "conductivity_over_relaxation_time_1e18_per_ohm_m_s": {"300 K": [0.025, 0.25, 2.4, 20], "600 K": [0.019, 0.19, 1.9, 16], "900 K": [0.015, 0.15, 1.5, 12]}, "conductivity_over_relaxation_time_by_axis_1e18_per_ohm_m_s": {"a": {"300 K": [0.035, 0.35, 3.4, 28], "600 K": [0.027, 0.27, 2.7, 22], "900 K": [0.02, 0.2, 2.0, 17]}, "b": {"300 K": [0.037, 0.37, 3.6, 31], "600 K": [0.03, 0.3, 2.9, 25], "900 K": [0.023, 0.23, 2.3, 20]}, "c": {"300 K": [0.0016, 0.016, 0.15, 0.68], "600 K": [0.00086, 0.0086, 0.081, 0.45], "900 K": [0.0005, 0.005, 0.048, 0.31]}}, "fermi_level_above_the_conduction_band_bottom_eV": {"300 K": [-0.13, -0.07, 0.0, 0.1], "600 K": [-0.31, -0.19, -0.07, 0.08], "900 K": [-0.52, -0.34, -0.16, 0.04]}, "conductivity_mass_in_electron_masses": {"300 K": [1.1, 1.1, 1.2, 1.4], "600 K": [1.5, 1.5, 1.5, 1.8], "900 K": [1.9, 1.9, 1.9, 2.3]}, "seebeck_mass_in_electron_masses": {"300 K": [2.9, 2.9, 3.0, 2.9], "600 K": [2.7, 2.7, 2.7, 2.3], "900 K": [2.2, 2.2, 2.2, 1.9]}, "highest_power_factor_over_relaxation_time_1e10_W_per_m_K2_s": {"300 K": 18, "600 K": 28, "900 K": 28}, "doping_at_that_power_factor_per_cm3": {"300 K": 4e+20, "600 K": 5e+20, "900 K": 6e+20}, "seebeck_coefficient_at_that_power_factor_microvolt_per_K": {"300 K": -145, "600 K": -183, "900 K": -193}, "gap_of_these_bands_eV": 3.11}, "ground_state": {"method": "r²SCAN", "program": "dft", "energy_above_hull_meV_per_atom": 0, "magnetic_order": "none"}, "notes_on_the_results": {"notes": ["The bands have a gap of 3.11 eV, against a gap of 3.13 eV without spin–orbit coupling.", "Within 0.3 eV of their bottom, the conduction bands have minima at the zone-boundary point k = (0.5, 0.5, 0) (2 valleys) and at the zone-boundary point k = (0.5, 0.5, 0.5) (2 valleys, 0.04 eV higher). Here k is in the reciprocal axes of the conventional cell. Valleys with a barrier of under 15 meV between them count as one. Where two bands cross, the interpolation can make the crossing look like a valley.", "The sums count the calculated bands' states within 1.2 eV of the band edges, with BoltzTraP2's limit on the Fermi function's argument (fd._FD_XMAX) set to 60. For the second set, our script finds the mean squared velocity at each energy in bins of 0.005 meV, on up to eight randomly shifted k-meshes.", "BoltzTraP2 interpolated the bands from 207 k-points that symmetry leaves distinct, and misses further points near the edges by about 1 meV. The crystal's lattice planes lie up to 9.2 Å apart, so each k-point near a band edge was put on a line of 16 across the zone, at right angles to those planes. As a check, the sums were repeated with lines of half as many, and with a Fourier series that is smoother from one line to the next, each time with other random shifts. That changes the given tables of Seebeck coefficients and conductivities by 5% or less, with a coefficient's size taken as at least 86 μV/K and at most 500.", "The values without an axis are for grains of all orientations side by side. It can conduct under 5% as well along c as it does at best, so the coefficient there is of little use."]}, "run_times": {"this_property": ["r²SCAN+SOC single point with band energies, 2 runs (22 atoms, 32 k-points): 78 s (bands at 24 k-points) and 1.8 min (bands at 110 k-points) on 16 vCPUs.", "r²SCAN+SOC single point with band energies (22 atoms, 32 k-points, bands at 119 k-points): 7.0 min on 16 vCPUs (Intel Xeon).", "BoltzTraP2, band interpolation and Boltzmann transport, 3 runs (22 atoms, 38 bands): from 30 s (106 irreducible k-points) to 36 s (207 irreducible k-points) on 4 vCPUs (AMD EPYC), summing to 98 s.", "BoltzTraP2, band interpolation and search for valleys (22 atoms, 38 bands, 94 irreducible k-points): 3 s on 4 vCPUs (AMD EPYC).", "Together these used 2.8 vCPU-hours."]}}